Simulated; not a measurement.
{"formula": "SrMoO4", "space_group": "P2_1/c", "property": "point defect", "of": {"defect": "interstitial Mo"}, "method": {"name": "r²SCAN supercell at one k-point, searched from several starting structures in PBEsol, corrected for its size, and set against HSE06's band edges", "program": "VASP 6.6.1, with our DFT code for the band edges and the permittivity, and pydefect 0.10.1 for the correction"}, "notes": ["Charges from +4 to −4 were calculated, in a supercell of 72 atoms whose images lie 10.3 Å apart. There, at one mean-value k-point, away from Γ, VASP relaxed 18 defect structures with PBEsol, and then, with r²SCAN, the best at each charge that the defect held. A relaxation stops, often at its first step in the second functional, once it is predicted to gain under 4 meV more in the first or 8 meV in the second, and that gain is counted. One that runs out of steps may have up to 50 meV left. The size correction (after Kumagai and Oba) uses a static permittivity of 7.6 to 11.5 by axis.", "Each charge's spin was chosen at a k-point that splits degenerate levels, and in PBEsol unless another came close there, so a higher one may be the true one. Only its likeliest places were calculated, so a lower one may have been missed. Only the nearest neighbours are listed, so longer bonds may be left out.", "The remaining notes are on the crystal's structure and ground state.", "In a wide-gap oxide of Ti, V, Nb, Ta, Mo or W, the gap in r²SCAN is typically 0 to 15% below the measured edge of absorption, by our tests."], "caution": "Some of these results are doubtful; see the notes after them.", "values": {"stable_charges": null, "transition_levels": null, "formation_energy_with_fermi_level_at_valence_band_top_eV": null, "formation_energy_with_fermi_level_in_mid_gap_eV": null}, "structure": {"cell": {"a": 7.088, "b": 7.521, "c": 8.726, "beta": 126.66}, "sites": [["Sr", "4e", 0.1727, 0.1522, 0.2731], ["Mo", "4e", 0.3152, 0.6653, 0.1965], ["O", "4e", 0.1239, 0.6498, 0.6116], ["O", "4e", 0.1845, 0.0025, 0.7486], ["O", "4e", 0.3373, 0.6043, 0.0128], ["O", "4e", 0.392, 0.2188, 0.113]], "relaxed_in": "r²SCAN", "starting_structure": "a guess, made by putting other elements into another crystal's structure, and relaxing or resizing it with learned potentials"}, "ground_state": {"method": "r²SCAN", "program": "our DFT code", "energy_above_hull_meV_per_atom": 53, "magnetic_order": "none"}, "notes_on_the_results": {"notes": ["The band edges are HSE06's, by our DFT code, 5.7 eV apart. Aligned by the mean electrostatic potential, HSE06's valence-band top lies 0.71 eV below r²SCAN's, and its conduction-band bottom 0.40 eV above r²SCAN's, whose gap is 4.64 eV with the supercell's settings. Unless it is said below, a deep level stays put while those edges move, so its depth changes by that edge's shift.", "The defect's levels aren't settled, since at a charge of +4, −3 and −4 the whole cell rearranged. Started from the same rearrangement, the perfect supercell gains nothing that matters in PBEsol, so the rearrangement is the defect's own, and reaches too far for this cell.", "The study goes on without counting those runs of the defect, so none of the numbers below is settled. That leaves no calculated state at a charge of +4, −3 and −4, though one there may be stable. It may lie far lower, so any formation energy below may be far too high, and any charge beyond those that were calculated is a guess. As the Fermi level rises through the gap, the defect's charge goes from +3 to +2, then +1, then 0, then −1, then −2. (+3/+2) lies 2.58 eV above the valence-band top and 3.17 eV below the conduction-band bottom. (+2/+1) lies 3.54 eV above the valence-band top and 2.20 eV below the conduction-band bottom. (+1/0) lies 4.10 eV above the valence-band top and 1.65 eV below the conduction-band bottom. (0/−1) lies 4.76 eV above the valence-band top and 0.98 eV below the conduction-band bottom. (−1/−2) lies 5.62 eV above the valence-band top and 0.13 eV below the conduction-band bottom.", "At a charge of +3, with one unpaired electron and 76% of the atoms' spin on one Mo, it has 6 O at 1.97 to 2.14 Å, and 4 O atoms have moved 0.8 to 1.0 Å off their sites. At a charge of +2, it has 6 O at 1.94 to 2.21 Å, and 4 O atoms have moved 0.9 to 1.1 Å off their sites. At a charge of +1, with one unpaired electron and 75% of the atoms' spin on one Mo, it has 5 O at 1.93 to 2.15 Å, and 4 O atoms have moved 0.6 to 0.7 Å off their sites. At a charge of 0, it has 5 O at 2.03 to 2.16 Å, and 3 O atoms have moved 0.6 to 0.8 Å off their sites. At a charge of −1, with one unpaired electron and 79% of the atoms' spin on one Mo, it has 5 O at 2.03 to 2.16 Å.", "Formation energy, not settled: 2.29 eV with the Fermi level in mid-gap (−6.03 eV at the valence-band top and 3.08 eV at the conduction-band bottom), under the conditions of growth that favour the defect most, with a chemical potential, counted from the element at 0 K, of −0.37 eV for Mo, in equilibrium with solid SrMo₅O₈ from the Materials Project and solid SrMoO₃ from the Materials Project. Under the conditions that favour it least, it costs 6.44 eV more. Where the energy is below zero, the defect would form until it had moved the Fermi level.", "At a charge of +3 the defect can capture an electron from the conduction-band bottom, which frees 3.17 eV. Its luminescence isn't settled, since its levels aren't, so these numbers are only for information. The atoms then move, by 4.0 amu^½ Å in mass-weighted distance, and give 0.91 eV to phonons, so the emission peaks at 2.26 eV. Of that relaxation, 0.38 eV is the correction for the cell's size, mostly for the ions' polarisation beyond it. The motion and its forces are only those within the cell. By the forces that set off that motion, the phonons' mean energy is 55 meV, and so the Huang–Rhys factor is 17. That makes the band 0.53 eV wide at half its height in the cold, and 0.59 eV at 300 K. The two states' parabolas cross 1.4 eV up, which is the classical barrier to capture without light. Any error in HSE06's gap passes into these energies.", "At a charge of +4, −3 and −4 at least one starting structure didn't settle, or rearranged the whole cell, and is left out. Where Mo has a partly filled d or f shell, its levels are less sure, since r²SCAN misplaces such a shell. That near the conduction-band bottom, and at so high a charge, (−1/−2) may not lie in the gap at all, given the error of the correction for the cell's size.", "These further numbers aren't settled. States at a charge of +4, −3 and −4 aren't counted, since the whole cell rearranged. If they are counted, then by r²SCAN's own states, at +4, +3, +2, +1, 0, −1, −2, −3 and −4, (+4/+2) lies 2.79 eV above the valence-band top, (−2/−3) lies 0.07 eV below the conduction-band bottom and the uncounted state at a charge of −4 misses being stable by 0.60 eV.", "The remaining notes are on the crystal's structure and ground state.", "The crystal lies 53 meV per atom above another structure of this formula, one from the Materials Project in space group I4_1/a."], "on_the_method": {"known_error": "This sort of defect wasn't checked systematically, but donors' levels deeper than 0.1 eV were 0.4 eV from measured ones on average, and anion vacancies' 0.6 eV; formation energies were 0.5 eV off for Schottky and Frenkel pairs, nearly all in halides, and a like calculation of neutral oxygen vacancies was 0.8 eV off."}}, "run_times": {"this_property": ["Our DFT code, r²SCAN single point (24 atoms, 30 k-points): 12 s on 4 vCPUs (AMD EPYC).", "Our DFT code, HSE06 single point with band energies (24 atoms, 20 k-points, bands at 5 k-points): 2.6 min on 16 vCPUs (AMD EPYC).", "Our DFT code, r²SCAN single point with band energies (24 atoms, 48 k-points, bands at 4 k-points): 15 s on 4 vCPUs (AMD EPYC).", "Our DFT code, r²SCAN DFPT Γ-point phonons, permittivity and Born charges with their ground state (24 atoms, 30 k-points, further k-points of its own for the field's response): 71 s on 16 vCPUs (AMD EPYC).", "pydefect, finite-size charge corrections, 27 runs: 2 to 3 s each on 4 vCPUs, summing to 65 s.", "Its runs, timed or not, include those on the perfect crystal, and any on an element, but not those behind its hull of competing phases."]}}